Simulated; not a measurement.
{"formula": "YAu6Zn6", "space_group": "Immm", "property": "Bader charges", "method": {"name": "r²SCAN, with Bader's analysis of the density", "program": "our DFT code", "known_error": "In our tests on over 100 crystals, our DFT code's and VASP's mean charges of an element differed by 0.01 e in the median, and by about 0.3 e at most, in perchlorates, where our DFT code's match a calculation with all the electrons."}, "notes": ["Sites are numbered by element in the order of the structure's list, and are given only where an element's atoms differ by 0.05 e or more.", "A Bader charge is not an oxidation state: in a salt it's usually smaller, and in an alloy it also counts how the atoms share the space.", "Our own script averages the atoms' charges, and gives any maximum of the density on a bond between two like atoms of a non-metal or metalloid to those atoms.", "Electrons between the atoms, as in an electride, count as an atom's unless the density has a maximum there.", "The values leave out spin–orbit coupling."], "values": {"mean_charges_e": {"Y": 1.87, "Au": -0.71, "Zn": 0.4}, "charges_of_unlike_sites_e": {"Au1": -0.67, "Au2": -0.63, "Au3": -0.84}, "mean_basin_volumes_Å3": {"Y": 14.6, "Au": 21.7, "Zn": 12.0}}, "structure": {"cell": {"a": 5.191, "b": 8.957, "c": 9.314}, "sites": [["Y", "2a", 0, 0, 0], ["Au", "4g", 0, 0.3345, 0], ["Au", "4i", 0, 0, 0.3399], ["Au", "4j", 0.5, 0, 0.1755], ["Zn", "4h", 0, 0.2584, 0.5], ["Zn", "8k", 0.25, 0.25, 0.25]], "relaxed_in": "r²SCAN", "starting_structure": "a calculated one from the Open Quantum Materials Database"}, "ground_state": {"method": "r²SCAN", "program": "our DFT code", "energy_above_hull_meV_per_atom": 9, "magnetic_order": "none"}, "notes_on_the_results": {"notes": ["The remaining notes are on the crystal's structure and ground state.", "The crystal lies 9 meV per atom above another structure of this formula, one from Alexandria in space group P6/mmm."]}, "run_times": {"this_property": ["Our DFT code, r²SCAN single point with Bader charges (13 atoms, 500 k-points): 35 s on 16 vCPUs (Intel Xeon)."]}}